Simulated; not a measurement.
{"formula": "La2YRhAl3Si2", "space_group": "Amm2", "property": "surface energy and work function", "of": {"face": "(0 3 1)", "terminations": ["Al, with Al at 0.11 Å and Si at 0.70 Å beneath it as cut", "Al, with LaY at 0.11 Å beneath it as cut"]}, "method": {"name": "r²SCAN on a slab", "program": "dft", "known_error": "In our r²SCAN tests, work functions were 0.2 eV too low on average and up to 0.7 (37 faces of 16 crystals), and five elements' mean surface energies within 21% of measurement; compounds' are untested."}, "notes": ["The surface stress is rough: in our test on one face of a metal, it went from 0.8 to 1.9 N/m with the mesh and the thickness.", "The slab's two sides differ, so its energy and stress are their means, and any pair of numbers is in the order of the terminations.", "The slab is bare and stoichiometric. A learned potential (PET-OMat) chose its cut and starting positions, from which r²SCAN relaxed it, with its middle held. A reconstruction may have been missed, and no other thickness was tried."], "structure": {"cell": {"a": 4.332, "b": 12.531, "c": 7.045}, "sites": [["La", "4d", 0, 0.207, 0], ["Y", "2a", 0, 0, 0.3823], ["Rh", "2a", 0, 0, 0.7911], ["Al", "2b", 0.5, 0, 0.0246], ["Al", "4e", 0.5, 0.1071, 0.6721], ["Si", "4e", 0.5, 0.1555, 0.2975]], "relaxed_in": "r²SCAN", "starting_structure": "a calculated one from the Open Quantum Materials Database", "slab": {"atoms": 27, "thickness_A": 10.8, "surface_cell": {"a": 4.33, "b": 12.29, "gamma": 90.0}}}, "values": {"mean_surface_energy_J_per_m2": 1.14, "work_function_eV": [4.14, 2.5], "mean_tensile_surface_stress_averaged_over_directions_N_per_m": 0.5, "outer_atoms_move_out_from_slab_middle_A": [{"Al": -0.33}, {"Al": -0.15}]}, "ground_state": {"method": "r²SCAN", "program": "dft", "energy_above_hull_meV_per_atom": 43, "magnetic_order": "none"}, "notes_on_the_results": {"notes": ["The cut breaks 15.0 La–Al (3.38 to 3.41 Å), 7.5 Al–Si (2.71 to 3.10 Å), 5.6 La–Y (3.74 to 3.76 Å), 3.8 La–Si (3.11 Å), 3.8 Y–Al (3.32 Å), 3.8 Y–Si (2.97 Å), 1.9 La–La (3.68 Å) and 1.9 La–Rh (2.98 Å) bonds per nm², for the two new faces together."]}, "run_times": {"this_property": ["The learned potential PET-OMat, first guess at the structure, which DFT may not use (9 atoms): 8 s on 4 vCPUs (Intel Xeon).", "The learned potential PET-OMat, screening and relaxations of candidate slabs, 3 runs (at most 112 atoms): from 49 s (1 face) to 3.6 min (12 faces) on 16 vCPUs, summing to 5.3 min.", "r²SCAN relaxation in a fixed cell, 4 runs (cell with vacuum): from 43 s (27 atoms, 54 k-points, 6 steps) to 2.1 min (54 atoms, 30 k-points, 6 steps) on 16 vCPUs, summing to 4.7 min.", "r²SCAN single point, 8 runs: from 20 s (9 atoms, 1,144 k-points) to 84 s (54 atoms, 56 k-points, cell with vacuum) on 16 vCPUs (AMD EPYC), summing to 4.7 min.", "Together these used 3.9 vCPU-hours.", "These runs were for 4 cuts of its faces together."]}}